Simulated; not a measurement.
{"formula": "SrBiSe2F", "space_group": "P4/nmm", "property": "point defect", "of": {"defect": "F vacancy"}, "method": {"name": "HSE06 supercell at one k-point, with the atoms held where r²SCAN+rVV10 left them after a search in PBEsol, and corrected for its size", "program": "VASP 6.6.1, with our DFT code for the band gap and the permittivities, and pydefect 0.10.1 for the correction", "known_error": "Seven anion vacancies' levels were 0.5 eV from measured ones on average."}, "notes": ["Charges from +1 to −1 were calculated, in a supercell of 80 atoms whose images lie 11.7 Å apart. There, at one mean-value k-point, away from Γ, VASP relaxed five defect structures with PBEsol, and then, with r²SCAN+rVV10, the best at each charge that the defect held. A relaxation stops, often at its first step in the second functional, once it is predicted to gain under 4 meV more in the first or 8 meV in the second, and that gain is counted. One that runs out of steps may have up to 50 meV left. The size correction (after Kumagai and Oba) uses a static permittivity taken as 16 to over 200 by axis. In our DFT code's perturbation theory with r²SCAN a polar vibration is imaginary, at 40i cm⁻¹, so the crystal has no static permittivity of its own, and that vibration is taken as real and very soft.", "A shallow level's depth isn't the hybrid's own, since the model takes its mass and permittivity from the study in r²SCAN.", "The remaining notes are on the crystal's structure and ground state.", "The ground state's two gaps alone don't show whether spin–orbit coupling has inverted the bands.", "Without spin–orbit coupling, the gap in r²SCAN+rVV10 of a compound of Pb, Bi or Po can be far wider than the real one, as it is in PbTe and Bi₂Te₃.", "With spin–orbit coupling a gap in r²SCAN+rVV10 is usually too narrow, unless the bands are inverted, so it needn't be nearer the real one than the gap without."], "caution": "Some of these results are doubtful; see the notes after them.", "values": {"host_band_gap_eV": 1.0, "stable_charges": [1, 0], "transition_levels": [{"charges": "+1/0", "above_valence_band_eV": 1.0, "below_conduction_band_eV": 0.0, "kind": "shallow donor"}]}, "structure": {"origin_choice": 2, "cell": {"a": 4.143, "c": 14.498}, "sites": [["Sr", "2c", 0.25, 0.25, 0.0959], ["Bi", "2c", 0.25, 0.25, 0.6334], ["Se", "2c", 0.25, 0.25, 0.396], ["Se", "2c", 0.25, 0.25, 0.8141], ["F", "2a", 0.75, 0.25, 0]], "relaxed_in": "r²SCAN+rVV10", "starting_structure": "a calculated one, made by putting other elements into a structure from the Materials Project or the Crystallography Open Database and relaxing it with the learned potential PET-OMat"}, "ground_state": {"method": "r²SCAN+rVV10", "program": "our DFT code", "energy_above_hull_meV_per_atom": 7, "magnetic_order": "none"}, "notes_on_the_results": {"notes": ["By its imaginary polar vibration the perfect crystal would distort at 0 K, and these numbers are for the undistorted form.", "VASP then ran HSE06 on two of the defect's structures and on the perfect cell, with the atoms held. Those are the states that were stable in r²SCAN or might become so, and the hybrid hasn't tested any other charge. The valence-band top is the perfect cell's highest level, moved by r²SCAN's step from its k-point to the true top, and the gap of 1.0 eV is HSE06's by our DFT code. These values leave out spin–orbit coupling, which narrows the ground state's gap by 0.48 eV.", "As the Fermi level rises through the gap, the defect's charge goes from +1 to 0. (+1/0) is shallow: no deeper state of its electron was found, and a hydrogen-like model with a calculated band mass of 0.2 free-electron masses binds it by under 0.01 eV. No negative state was found to be stable in the gap.", "Counting from the valence-band top, the study from r²SCAN+rVV10's energies, in the same gap, has (+1/0) shallow, under 0.01 eV from the conduction-band bottom by a hydrogen-like model.", "At a charge of +1, its 4 nearest Sr (at first 2.49 Å away) move about 0.2 Å outwards, and its 4 nearest F (at first 2.93 Å away) move about 0.15 Å inwards.", "In HSE06 some of the charge is in a band at a charge of 0, so that state is left out.", "These further numbers aren't settled. A state at a charge of 0 isn't counted, since some of the charge is in a band. If it is counted, then by HSE06's own states, at +1 and 0, (+1/0) lies 0.60 eV inside the conduction band. The energy of so spread an electron depends on the cell. At its one k-point, the perfect crystal's lowest empty level lies 0.66 eV above the conduction-band bottom, and the electron gains up to 0.07 eV by exchange with itself."]}, "run_times": {"this_property": ["Our DFT code, r²SCAN single point, 2 runs (10 atoms): 9 s (32 k-points) and 15 s (243 k-points) on 4 vCPUs (AMD EPYC).", "Our DFT code, r²SCAN single point with band energies (10 atoms, 128 k-points, bands at 79 k-points): 9 s on 16 vCPUs (AMD EPYC).", "Our DFT code, r²SCAN single point with band energies, 4 runs (10 atoms, 128 k-points): from 12 s (bands at 14 k-points) to 15 s (bands at 24 k-points) on 4 vCPUs (AMD EPYC), summing to 52 s.", "Our DFT code, HSE06 single point with band energies (10 atoms, 98 k-points, bands at 3 k-points): 98 s on 16 vCPUs (AMD EPYC).", "Our DFT code, r²SCAN single point with band energies (10 atoms, 98 k-points, bands at 4 k-points): 12 s on 4 vCPUs (Intel Xeon).", "Our DFT code, r²SCAN DFPT Γ-point phonons, permittivity and Born charges with their ground state (10 atoms, 128 k-points, 1,024-point k-mesh for the density and further k-points of its own for the field's response): 53 s on 16 vCPUs (AMD EPYC).", "pydefect, finite-size charge corrections, 5 runs: 3 to 5 s each on 4 vCPUs, summing to 19 s.", "Its runs, timed or not, include those on the perfect crystal, and the semilocal search for the defect's structures."]}}